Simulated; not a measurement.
{"formula": "Ag3Mg4Mo6O24", "space_group": "P-1", "property": "magnetic moments under pressure", "method": {"name": "r²SCAN, from cells of slightly less and more volume with the shape and atoms relaxed, at 0 K", "program": "dft", "known_error": "In our tests of r²SCAN on three strongly magnetic metals, the net moment's fall with pressure was within 12% of the measured one in two of them, but three times too small in YFe₂, and in 29 crystals whose d ln m/d ln V was 1 or more, another meta-GGA found no magnetic order in half, and typically differed by a factor of two in the rest."}, "notes": ["The remaining notes are on the crystal's structure and ground state.", "Without a U, r²SCAN can turn an insulating oxide or halide with moments into a metal.", "r²SCAN can give a metal moments that are too large, or that the real one lacks, and can choose the wrong order."], "caution": "The crystal's structure or ground state is in some doubt; see the notes after the results.", "values": {"log_moment_slope_with_log_volume": null, "hydrostatic_bulk_modulus_GPa": 63.0}, "structure": {"cell": {"a": 6.957, "b": 8.594, "c": 10.32, "alpha": 108.55, "beta": 104.57, "gamma": 102.98}, "sites": [["Ag", "1a", 0, 0, 0], ["Ag", "2i", 0.332, 0.8488, 0.359], ["Mg", "2i", 0.0311, 0.6922, 0.5164], ["Mg", "2i", 0.3747, 0.4651, 0.1039], ["Mo", "2i", 0.1158, 0.5964, 0.8365], ["Mo", "2i", 0.2101, 0.1622, 0.7606], ["Mo", "2i", 0.4098, 0.2492, 0.3653], ["O", "2i", 0.0225, 0.227, 0.6549], ["O", "2i", 0.0804, 0.5583, 0.6497], ["O", "2i", 0.119, 0.513, 0.1501], ["O", "2i", 0.1537, 0.9391, 0.6729], ["O", "2i", 0.1653, 0.8167, 0.927], ["O", "2i", 0.2049, 0.2122, 0.9407], ["O", "2i", 0.2578, 0.3235, 0.4665], ["O", "2i", 0.2745, 0.0247, 0.2543], ["O", "2i", 0.3301, 0.5331, 0.9214], ["O", "2i", 0.3367, 0.7203, 0.5108], ["O", "2i", 0.4321, 0.3576, 0.2496], ["O", "2i", 0.4634, 0.2685, 0.7652]], "relaxed_in": "r²SCAN", "starting_structure": "a guess, made by putting other elements into another crystal's structure, and relaxing or resizing it with learned potentials"}, "ground_state": {"method": "r²SCAN", "program": "dft", "energy_above_hull_meV_per_atom": 1, "magnetic_order": "ferromagnetic", "kind_of_order_is_decided_in_this_method": false}, "notes_on_the_results": {"notes": ["With 2% less and more volume (steps of 0.02 in ln V), and the shape and atoms relaxed, in the same magnetic order, the pressure changes by +1.30 and −1.22 GPa, which is a bulk modulus of 63.0 GPa. Each 1% of volume changes a by 0.27%, b by 0.37% and c by 0.21%, and the angles too.", "The moments are too weak for a slope, at 0.031 μB per atom. From the squeezed cell to the stretched one, the integral of the spin density's size is 0.031, 0.031 and 0.031 μB per atom.", "The remaining notes are on the crystal's structure and ground state.", "The magnetic order is undecided, since the lowest states are too close to rank with confidence.", "The ground state's Fermi level lies about 0.6 eV above a gap of about 0.4 eV, with 5 electrons between them for every 37 atoms, and about 0.1 eV below a gap of about 2.8 eV, with 1 hole between them for every 37 atoms. A functional without exact exchange, or a high symmetry, can spread out a carrier that the real crystal traps."]}, "run_times": {"this_property": ["r²SCAN relaxation in a fixed cell, 11 runs (37 atoms, 175 k-points, spin-polarised): from 3.5 min (4 steps) to 8.1 min (6 steps) on 16 vCPUs, summing to 63 min."]}}